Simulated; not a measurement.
{"formula": "Ti4GaCN2", "space_group": "P6_3/mmc", "property": "orbital make-up of the electronic states", "method": {"name": "r²SCAN, with Löwdin's projections of the states", "program": "our DFT code", "known_error": "In our tests on 61 crystals, our DFT code and VASP agreed within 0.05 eV on a centre and 1 point on a share nine times in ten, but another choice of orbitals often changes a share by 10 to 60% of itself, and typically moves a centre by 0.1 eV, or by 0.3 for an early metal's d and 0.7 for a metal's p."}, "notes": ["Our DFT code projects the states on free atoms' orbitals, made orthogonal by Löwdin's method, and our own script averages over energy, so counts and shares are approximate.", "A shell's centre is the mean energy of the middle 80% of its filled states, over all its element's atoms, and its marks are the means around their 10% and 90% points. Its count includes its share of the bonds, so a formally empty shell has one too.", "What a shell has below the lowest energy that is counted, as in the 2s bands of N, O and F, is left out, so its count can be short.", "Energies are from the Fermi level, and states are counted down to −12 eV, or −17 for Ga 4s. A shell may have gaps between its marks, so its centre is a mean and needn't be a level. Weight in a distant band can pull a mark far out, and the centre too.", "Densities of states are of both spins, and are converged to about 5%, except beside narrow peaks and in dips. Those at the Fermi level are averaged over about 0.1 eV, so beside a steep edge they take in its tail.", "The rest of the states lies in shells that aren't named, such as most elements' outer s, or in no orbital, as between the atoms. Most metals' empty p shells aren't projected on, so their neighbours' counts and shares take in part of that weight."], "values": {"filled_shells": {"Ti 3d": {"electrons_per_atom": 2.6, "centre_eV": -3.1, "lower_mark_eV": -6.4, "upper_mark_eV": -0.3}, "Ga 4s": {"electrons_per_atom": 1.2, "centre_eV": -6.19, "lower_mark_eV": -9.1, "upper_mark_eV": -2.9}, "Ga 4p": {"electrons_per_atom": 2.3, "centre_eV": -2.81, "lower_mark_eV": -7.2, "upper_mark_eV": -1.1}, "C 2p": {"electrons_per_atom": 3.4, "centre_eV": -3.57, "lower_mark_eV": -5.6, "upper_mark_eV": -2.0}, "N 2p": {"electrons_per_atom": 4.1, "centre_eV": -5.32, "lower_mark_eV": -6.6, "upper_mark_eV": -3.8}}, "states_at_the_fermi_level_per_eV_per_atom": 0.5, "mean_states_per_eV_per_atom_in_ranges_from_the_fermi_level": {"−1.5 to 0 eV": 0.33, "−0.3 to 0 eV": 0.61, "0 to 0.3 eV": 0.32, "0 to 1.5 eV": 0.47}, "shares_at_the_fermi_level_percent": {"Ti 3d": 85, "C 2p": 5, "N 2p": 5, "Ga 4p": 2, "the rest": 3}, "states_at_the_fermi_level_per_eV_per_atom_of_its_element": {"Ti 3d": 0.85, "Ga 4s": 0.007, "Ga 4p": 0.084, "C 2p": 0.2, "N 2p": 0.09}}, "structure": {"cell": {"a": 3.015, "c": 23.093}, "sites": [["Ti", "4e", 0, 0, 0.1568], ["Ti", "4f", "1/3", "2/3", 0.0534], ["Ga", "2c", "1/3", "2/3", 0.25], ["C", "2a", 0, 0, 0], ["N", "4f", "1/3", "2/3", 0.6084]], "relaxed_in": "r²SCAN", "starting_structure": "a calculated one, made by putting other elements into a structure from the Materials Project or the Crystallography Open Database and relaxing it with the learned potential PET-OMat"}, "ground_state": {"method": "r²SCAN", "program": "our DFT code", "energy_above_hull_meV_per_atom": 11, "magnetic_order": "none"}, "notes_on_the_results": {"notes": ["Within 1.5 eV of the Fermi level the density of states, per eV and atom and averaged over about 0.1 eV, is highest (0.80) at +1.15 eV. Within 1.5 eV of the Fermi level it is lowest (0.17) at +0.45 eV."]}, "run_times": {"this_property": ["Our DFT code, r²SCAN single point with density of states (16 atoms, 588 k-points, 1,875-point k-mesh for the density of states): 24 s on 16 vCPUs (AMD EPYC)."]}}